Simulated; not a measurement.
{"series": "the vacancy at site 99 in a stack of HfO₂/SiO₂ on Si(001), and in stacks of the same bonding, by the channel's share of Ge", "what_changes": "the channel's share of Ge", "about": "These values are gathered from the members' own records, and the series may have further members that aren't given here. A pair of members is compared in the methods that have both. The methods disagree on it if two put it in opposite orders, each by more than any stated margin, and it's otherwise too close to tell if one is within that margin. Signs are counted likewise. A percentage is null where the mean size is within the margin. Agreement between methods doesn't show that they're right.", "quantities": [{"quantity": "the level 0/−1, in eV over the valence edge that each member names", "methods_and_checks": ["Plane-wave PAW DFT, with waves that fade out about a cutoff of 510 eV and end at 561, the one k-point (¼, ¼, ¼) and 0.01 eV of Gaussian smearing. The meta-GGA r²SCAN and the screened hybrid HSE06 each relaxed all the atoms, at a fixed lattice. Each cell is a periodic stack of 200 to 350 atoms or so, and a charge's images are corrected for in a model of layered dielectrics. Each charge has the lowest form that a search found near that site with the charge kept at the defect. Where a level lies outside the stack's gap, one of its charges is only metastable, and may lie several eV over a form that gives its carrier to the bands. A layer's band edges are calculated apart, in the same functional on a k-mesh, and lined up by the potential at its inner atoms. They are the bulk material's, and lack a thin layer's confinement, though a monolayer's are those of the lone sheet. A crystal's have r²SCAN's shift from spin–orbit coupling, which nothing else has, and a glass's lie in the tails of its bands. Against 10 measured levels of dangling bonds at Si and SiC under SiO₂, HSE06 was 0.58 eV off on average (28% of the gap). That failed our check, as it did no better between like cases than predicting no change. On Si its +1/0 levels were on average 0.31 eV too low (28%), and its 0/−1 levels 0.13 eV too high (12%). On SiC those of a C adatom over a second-layer C, which may not be the measured centre, were 2.01 eV too high (62%). Against 46 measured levels of main-group defects in bulk crystals, placed in the middle of such stacks' channels, HSE06 gave a value for 43, and was 0.13 eV off on average (7% of the gap). That missed our marks, but beat predicting no change between like cases. Against 24 measured levels of transition metals placed likewise, HSE06 was 0.18 eV off on average (13% of the gap). That passed our check. Against 9 measured levels in insulators, which are less surely assigned, HSE06 gave a value for 7, and was 0.54 eV off on average (8% of the insulator's calculated gap), mostly too low. That missed our marks, but beat predicting no change between like cases. Against 36 measured valence offsets at insulators, HSE06 was 0.73 eV off on average (36% of their size), mostly too low. That missed our marks, but beat predicting no change between like cases. HSE06's isotropic hyperfine couplings were a median of 22% from 9 measured ones. That missed our marks, but beat predicting no change between like cases. No vacancy was annealed. An ionic glass can close up around an ionised one, so charge +2 may reach lower forms, which would raise its levels. In two bulk cells of amorphous IGZO, anneals gained 0.5 to 0.9 eV, though much of that may have been the glass's own ageing."], "members": [{"member": "0%: a vacancy of O, 0.1 Å into the amorphous SiO₂ from interface 1, the upper (001) face of Si under SiO₂ (at O99, which was bonded to two Si), from the valence edge of Si", "note": "In HSE06 these two charges are never the lowest together. In r²SCAN the search found a lower electronic state for charge −2, whose energy is given without a relaxation of its own.", "HSE06": 3.13, "HISS": 3.49, "TASK": 3.34}, {"member": "25%: a vacancy of O, 0.1 Å into the amorphous SiO₂ from interface 1, the upper (001) face of Si₀.₇₅Ge₀.₂₅ under SiO₂ (at O99, which was bonded to two Si), from the valence edge of Si₀.₇₅Ge₀.₂₅", "note": "In HSE06 these two charges are never the lowest together.", "HSE06": 2.83, "HISS": 3.16, "TASK": 3.09, "r²SCAN": 2.49}, {"member": "50%: a vacancy of O, 0.1 Å into the amorphous SiO₂ from interface 1, the upper (001) face of Si₀.₅Ge₀.₅ under SiO₂ (at O99, which was bonded to two Si), from the valence edge of Si₀.₅Ge₀.₅", "note": "In HSE06 these two charges are never the lowest together. A cell of twice the area moves HSE06's energy of charge −2 by +0.15 eV, so the values aren't converged to better than that."}]}, {"quantity": "the level 0/−2, in eV over the valence edge that each member names", "methods_and_checks": ["Plane-wave PAW DFT, with waves that fade out about a cutoff of 510 eV and end at 561, the one k-point (¼, ¼, ¼) and 0.01 eV of Gaussian smearing. The meta-GGA r²SCAN and the screened hybrid HSE06 each relaxed all the atoms, at a fixed lattice. Each cell is a periodic stack of 200 to 350 atoms or so, and a charge's images are corrected for in a model of layered dielectrics. Each charge has the lowest form that a search found near that site with the charge kept at the defect. Where a level lies outside the stack's gap, one of its charges is only metastable, and may lie several eV over a form that gives its carrier to the bands. A layer's band edges are calculated apart, in the same functional on a k-mesh, and lined up by the potential at its inner atoms. They are the bulk material's, and lack a thin layer's confinement, though a monolayer's are those of the lone sheet. A crystal's have r²SCAN's shift from spin–orbit coupling, which nothing else has, and a glass's lie in the tails of its bands. Against 10 measured levels of dangling bonds at Si and SiC under SiO₂, HSE06 was 0.58 eV off on average (28% of the gap). That failed our check, as it did no better between like cases than predicting no change. On Si its +1/0 levels were on average 0.31 eV too low (28%), and its 0/−1 levels 0.13 eV too high (12%). On SiC those of a C adatom over a second-layer C, which may not be the measured centre, were 2.01 eV too high (62%). Against 46 measured levels of main-group defects in bulk crystals, placed in the middle of such stacks' channels, HSE06 gave a value for 43, and was 0.13 eV off on average (7% of the gap). That missed our marks, but beat predicting no change between like cases. Against 24 measured levels of transition metals placed likewise, HSE06 was 0.18 eV off on average (13% of the gap). That passed our check. Against 9 measured levels in insulators, which are less surely assigned, HSE06 gave a value for 7, and was 0.54 eV off on average (8% of the insulator's calculated gap), mostly too low. That missed our marks, but beat predicting no change between like cases. Against 36 measured valence offsets at insulators, HSE06 was 0.73 eV off on average (36% of their size), mostly too low. That missed our marks, but beat predicting no change between like cases. HSE06's isotropic hyperfine couplings were a median of 22% from 9 measured ones. That missed our marks, but beat predicting no change between like cases. No vacancy was annealed. An ionic glass can close up around an ionised one, so charge +2 may reach lower forms, which would raise its levels. In two bulk cells of amorphous IGZO, anneals gained 0.5 to 0.9 eV, though much of that may have been the glass's own ageing."], "members": [{"member": "0%: a vacancy of O, 0.1 Å into the amorphous SiO₂ from interface 1, the upper (001) face of Si under SiO₂ (at O99, which was bonded to two Si), from the valence edge of Si", "note": "In r²SCAN the search found a lower electronic state for charge −2, whose energy is given without a relaxation of its own.", "HSE06": 2.32, "HISS": 2.69, "TASK": 2.38, "r²SCAN": 1.96}, {"member": "25%: a vacancy of O, 0.1 Å into the amorphous SiO₂ from interface 1, the upper (001) face of Si₀.₇₅Ge₀.₂₅ under SiO₂ (at O99, which was bonded to two Si), from the valence edge of Si₀.₇₅Ge₀.₂₅", "HSE06": 2.02, "HISS": 2.37, "TASK": 2.11, "r²SCAN": 1.74}, {"member": "50%: a vacancy of O, 0.1 Å into the amorphous SiO₂ from interface 1, the upper (001) face of Si₀.₅Ge₀.₅ under SiO₂ (at O99, which was bonded to two Si), from the valence edge of Si₀.₅Ge₀.₅", "note": "A cell of twice the area moves HSE06's energy of charge −2 by +0.15 eV, so the values aren't converged to better than that.", "HSE06": 1.84, "HISS": 2.18, "TASK": 2.11, "r²SCAN": 1.59}], "agreement": {"margin": 0.05, "HISS against HSE06": {"on_each_member's_sign": {"agree": 3, "disagree": 0}, "on_each_pair's_order": {"agree": 3, "disagree": 0}, "mean_difference": 0.353, "mean_absolute_difference_as_percent_of_the_mean_size": 17.2, "mean_absolute_difference_in_changes_between_members_as_percent_of_their_mean_size": 6.3}, "TASK against HSE06": {"on_each_member's_sign": {"agree": 3, "disagree": 0}, "on_each_pair's_order": {"agree": 2, "disagree": 0, "too_close_to_tell": 1}, "mean_difference": 0.14, "mean_absolute_difference_as_percent_of_the_mean_size": 6.8, "mean_absolute_difference_in_changes_between_members_as_percent_of_their_mean_size": 43.7}, "r²SCAN against HSE06": {"on_each_member's_sign": {"agree": 3, "disagree": 0}, "on_each_pair's_order": {"agree": 3, "disagree": 0}, "mean_difference": -0.297, "mean_absolute_difference_as_percent_of_the_mean_size": 14.4, "mean_absolute_difference_in_changes_between_members_as_percent_of_their_mean_size": 22.9}}}, {"quantity": "the level −1/−2, in eV over the valence edge that each member names", "methods_and_checks": ["Plane-wave PAW DFT, with waves that fade out about a cutoff of 510 eV and end at 561, the one k-point (¼, ¼, ¼) and 0.01 eV of Gaussian smearing. The meta-GGA r²SCAN and the screened hybrid HSE06 each relaxed all the atoms, at a fixed lattice. Each cell is a periodic stack of 200 to 350 atoms or so, and a charge's images are corrected for in a model of layered dielectrics. Each charge has the lowest form that a search found near that site with the charge kept at the defect. Where a level lies outside the stack's gap, one of its charges is only metastable, and may lie several eV over a form that gives its carrier to the bands. A layer's band edges are calculated apart, in the same functional on a k-mesh, and lined up by the potential at its inner atoms. They are the bulk material's, and lack a thin layer's confinement, though a monolayer's are those of the lone sheet. A crystal's have r²SCAN's shift from spin–orbit coupling, which nothing else has, and a glass's lie in the tails of its bands. Against 10 measured levels of dangling bonds at Si and SiC under SiO₂, HSE06 was 0.58 eV off on average (28% of the gap). That failed our check, as it did no better between like cases than predicting no change. On Si its +1/0 levels were on average 0.31 eV too low (28%), and its 0/−1 levels 0.13 eV too high (12%). On SiC those of a C adatom over a second-layer C, which may not be the measured centre, were 2.01 eV too high (62%). Against 46 measured levels of main-group defects in bulk crystals, placed in the middle of such stacks' channels, HSE06 gave a value for 43, and was 0.13 eV off on average (7% of the gap). That missed our marks, but beat predicting no change between like cases. Against 24 measured levels of transition metals placed likewise, HSE06 was 0.18 eV off on average (13% of the gap). That passed our check. Against 9 measured levels in insulators, which are less surely assigned, HSE06 gave a value for 7, and was 0.54 eV off on average (8% of the insulator's calculated gap), mostly too low. That missed our marks, but beat predicting no change between like cases. Against 36 measured valence offsets at insulators, HSE06 was 0.73 eV off on average (36% of their size), mostly too low. That missed our marks, but beat predicting no change between like cases. HSE06's isotropic hyperfine couplings were a median of 22% from 9 measured ones. That missed our marks, but beat predicting no change between like cases. No vacancy was annealed. An ionic glass can close up around an ionised one, so charge +2 may reach lower forms, which would raise its levels. In two bulk cells of amorphous IGZO, anneals gained 0.5 to 0.9 eV, though much of that may have been the glass's own ageing."], "members": [{"member": "0%: a vacancy of O, 0.1 Å into the amorphous SiO₂ from interface 1, the upper (001) face of Si under SiO₂ (at O99, which was bonded to two Si), from the valence edge of Si", "note": "In HSE06 these two charges are never the lowest together. In r²SCAN the search found a lower electronic state for charge −2, whose energy is given without a relaxation of its own.", "HSE06": 1.5, "HISS": 1.89, "TASK": 1.41}, {"member": "25%: a vacancy of O, 0.1 Å into the amorphous SiO₂ from interface 1, the upper (001) face of Si₀.₇₅Ge₀.₂₅ under SiO₂ (at O99, which was bonded to two Si), from the valence edge of Si₀.₇₅Ge₀.₂₅", "note": "In HSE06 these two charges are never the lowest together.", "HSE06": 1.21, "HISS": 1.58, "TASK": 1.12, "r²SCAN": 1.0}, {"member": "50%: a vacancy of O, 0.1 Å into the amorphous SiO₂ from interface 1, the upper (001) face of Si₀.₅Ge₀.₅ under SiO₂ (at O99, which was bonded to two Si), from the valence edge of Si₀.₅Ge₀.₅", "note": "In HSE06 these two charges are never the lowest together. A cell of twice the area moves HSE06's energy of charge −2 by +0.15 eV, so the values aren't converged to better than that.", "HSE06": 0.95, "HISS": 1.3, "TASK": 1.07, "r²SCAN": 0.77}], "agreement": {"margin": 0.05, "HISS against HSE06": {"on_each_member's_sign": {"agree": 3, "disagree": 0}, "on_each_pair's_order": {"agree": 3, "disagree": 0}, "mean_difference": 0.37, "mean_absolute_difference_as_percent_of_the_mean_size": 30.3, "mean_absolute_difference_in_changes_between_members_as_percent_of_their_mean_size": 7.3}, "TASK against HSE06": {"on_each_member's_sign": {"agree": 3, "disagree": 0}, "on_each_pair's_order": {"agree": 2, "disagree": 0, "too_close_to_tell": 1}, "mean_difference": -0.02, "mean_absolute_difference_as_percent_of_the_mean_size": 8.2, "mean_absolute_difference_in_changes_between_members_as_percent_of_their_mean_size": 38.2}, "r²SCAN against HSE06": {"on_each_member's_sign": {"agree": 2, "disagree": 0}, "on_each_pair's_order": {"agree": 1, "disagree": 0}, "mean_difference": -0.195, "mean_absolute_difference_as_percent_of_the_mean_size": 18.1, "mean_absolute_difference_in_changes_between_members_as_percent_of_their_mean_size": 11.5}}}, {"quantity": "the formation energy of charge 0, in eV, with atoms exchanged with their elements", "methods_and_checks": ["Plane-wave PAW DFT, with waves that fade out about a cutoff of 510 eV and end at 561, the one k-point (¼, ¼, ¼) and 0.01 eV of Gaussian smearing. The meta-GGA r²SCAN and the screened hybrid HSE06 each relaxed all the atoms, at a fixed lattice. Each cell is a periodic stack of 200 to 350 atoms or so, and a charge's images are corrected for in a model of layered dielectrics. Each charge has the lowest form that a search found near that site with the charge kept at the defect. Where a level lies outside the stack's gap, one of its charges is only metastable, and may lie several eV over a form that gives its carrier to the bands. A layer's band edges are calculated apart, in the same functional on a k-mesh, and lined up by the potential at its inner atoms. They are the bulk material's, and lack a thin layer's confinement, though a monolayer's are those of the lone sheet. A crystal's have r²SCAN's shift from spin–orbit coupling, which nothing else has, and a glass's lie in the tails of its bands. Against 10 measured levels of dangling bonds at Si and SiC under SiO₂, HSE06 was 0.58 eV off on average (28% of the gap). That failed our check, as it did no better between like cases than predicting no change. On Si its +1/0 levels were on average 0.31 eV too low (28%), and its 0/−1 levels 0.13 eV too high (12%). On SiC those of a C adatom over a second-layer C, which may not be the measured centre, were 2.01 eV too high (62%). Against 46 measured levels of main-group defects in bulk crystals, placed in the middle of such stacks' channels, HSE06 gave a value for 43, and was 0.13 eV off on average (7% of the gap). That missed our marks, but beat predicting no change between like cases. Against 24 measured levels of transition metals placed likewise, HSE06 was 0.18 eV off on average (13% of the gap). That passed our check. Against 9 measured levels in insulators, which are less surely assigned, HSE06 gave a value for 7, and was 0.54 eV off on average (8% of the insulator's calculated gap), mostly too low. That missed our marks, but beat predicting no change between like cases. Against 36 measured valence offsets at insulators, HSE06 was 0.73 eV off on average (36% of their size), mostly too low. That missed our marks, but beat predicting no change between like cases. HSE06's isotropic hyperfine couplings were a median of 22% from 9 measured ones. That missed our marks, but beat predicting no change between like cases. No vacancy was annealed. An ionic glass can close up around an ionised one, so charge +2 may reach lower forms, which would raise its levels. In two bulk cells of amorphous IGZO, anneals gained 0.5 to 0.9 eV, though much of that may have been the glass's own ageing."], "members": [{"member": "0%: a vacancy of O, 0.1 Å into the amorphous SiO₂ from interface 1, the upper (001) face of Si under SiO₂ (at O99, which was bonded to two Si), from the valence edge of Si", "note": "In r²SCAN the search found a lower electronic state for charge −2, whose energy is given without a relaxation of its own.", "HSE06": 4.45, "HISS": 4.82, "r²SCAN": 4.63}, {"member": "25%: a vacancy of O, 0.1 Å into the amorphous SiO₂ from interface 1, the upper (001) face of Si₀.₇₅Ge₀.₂₅ under SiO₂ (at O99, which was bonded to two Si), from the valence edge of Si₀.₇₅Ge₀.₂₅", "HSE06": 4.5, "HISS": 4.88, "r²SCAN": 4.68}, {"member": "50%: a vacancy of O, 0.1 Å into the amorphous SiO₂ from interface 1, the upper (001) face of Si₀.₅Ge₀.₅ under SiO₂ (at O99, which was bonded to two Si), from the valence edge of Si₀.₅Ge₀.₅", "note": "A cell of twice the area moves HSE06's energy of charge −2 by +0.15 eV, so the values aren't converged to better than that.", "HSE06": 4.46, "HISS": 4.84, "r²SCAN": 4.65}], "agreement": {"margin": 0.05, "all methods": {"on_each_member's_sign": {"agree": 3, "disagree": 0}, "on_each_pair's_order": {"agree": 0, "disagree": 0, "too_close_to_tell": 3}}, "HISS against HSE06": {"on_each_member's_sign": {"agree": 3, "disagree": 0}, "on_each_pair's_order": {"agree": 0, "disagree": 0, "too_close_to_tell": 3}, "mean_difference": 0.377, "mean_absolute_difference_as_percent_of_the_mean_size": 8.4, "mean_absolute_difference_in_changes_between_members_as_percent_of_their_mean_size": null}, "r²SCAN against HSE06": {"on_each_member's_sign": {"agree": 3, "disagree": 0}, "on_each_pair's_order": {"agree": 0, "disagree": 0, "too_close_to_tell": 3}, "mean_difference": 0.183, "mean_absolute_difference_as_percent_of_the_mean_size": 4.1, "mean_absolute_difference_in_changes_between_members_as_percent_of_their_mean_size": null}}}, {"quantity": "the formation energy of charge −1, in eV, with atoms exchanged with their elements and the Fermi level at the valence edge that each member names", "methods_and_checks": ["Plane-wave PAW DFT, with waves that fade out about a cutoff of 510 eV and end at 561, the one k-point (¼, ¼, ¼) and 0.01 eV of Gaussian smearing. The meta-GGA r²SCAN and the screened hybrid HSE06 each relaxed all the atoms, at a fixed lattice. Each cell is a periodic stack of 200 to 350 atoms or so, and a charge's images are corrected for in a model of layered dielectrics. Each charge has the lowest form that a search found near that site with the charge kept at the defect. Where a level lies outside the stack's gap, one of its charges is only metastable, and may lie several eV over a form that gives its carrier to the bands. A layer's band edges are calculated apart, in the same functional on a k-mesh, and lined up by the potential at its inner atoms. They are the bulk material's, and lack a thin layer's confinement, though a monolayer's are those of the lone sheet. A crystal's have r²SCAN's shift from spin–orbit coupling, which nothing else has, and a glass's lie in the tails of its bands. Against 10 measured levels of dangling bonds at Si and SiC under SiO₂, HSE06 was 0.58 eV off on average (28% of the gap). That failed our check, as it did no better between like cases than predicting no change. On Si its +1/0 levels were on average 0.31 eV too low (28%), and its 0/−1 levels 0.13 eV too high (12%). On SiC those of a C adatom over a second-layer C, which may not be the measured centre, were 2.01 eV too high (62%). Against 46 measured levels of main-group defects in bulk crystals, placed in the middle of such stacks' channels, HSE06 gave a value for 43, and was 0.13 eV off on average (7% of the gap). That missed our marks, but beat predicting no change between like cases. Against 24 measured levels of transition metals placed likewise, HSE06 was 0.18 eV off on average (13% of the gap). That passed our check. Against 9 measured levels in insulators, which are less surely assigned, HSE06 gave a value for 7, and was 0.54 eV off on average (8% of the insulator's calculated gap), mostly too low. That missed our marks, but beat predicting no change between like cases. Against 36 measured valence offsets at insulators, HSE06 was 0.73 eV off on average (36% of their size), mostly too low. That missed our marks, but beat predicting no change between like cases. HSE06's isotropic hyperfine couplings were a median of 22% from 9 measured ones. That missed our marks, but beat predicting no change between like cases. No vacancy was annealed. An ionic glass can close up around an ionised one, so charge +2 may reach lower forms, which would raise its levels. In two bulk cells of amorphous IGZO, anneals gained 0.5 to 0.9 eV, though much of that may have been the glass's own ageing."], "members": [{"member": "0%: a vacancy of O, 0.1 Å into the amorphous SiO₂ from interface 1, the upper (001) face of Si under SiO₂ (at O99, which was bonded to two Si), from the valence edge of Si", "note": "In r²SCAN the search found a lower electronic state for charge −2, whose energy is given without a relaxation of its own.", "HSE06": 7.58, "HISS": 8.31}, {"member": "25%: a vacancy of O, 0.1 Å into the amorphous SiO₂ from interface 1, the upper (001) face of Si₀.₇₅Ge₀.₂₅ under SiO₂ (at O99, which was bonded to two Si), from the valence edge of Si₀.₇₅Ge₀.₂₅", "HSE06": 7.33, "HISS": 8.03, "r²SCAN": 7.16}, {"member": "50%: a vacancy of O, 0.1 Å into the amorphous SiO₂ from interface 1, the upper (001) face of Si₀.₅Ge₀.₅ under SiO₂ (at O99, which was bonded to two Si), from the valence edge of Si₀.₅Ge₀.₅", "note": "A cell of twice the area moves HSE06's energy of charge −2 by +0.15 eV, so the values aren't converged to better than that.", "HSE06": 7.2, "HISS": 7.89, "r²SCAN": 7.07}], "agreement": {"margin": 0.05, "all methods": {"on_each_member's_sign": {"agree": 3, "disagree": 0}, "on_each_pair's_order": {"agree": 3, "disagree": 0}}, "HISS against HSE06": {"on_each_member's_sign": {"agree": 3, "disagree": 0}, "on_each_pair's_order": {"agree": 3, "disagree": 0}, "mean_difference": 0.707, "mean_absolute_difference_as_percent_of_the_mean_size": 9.6, "mean_absolute_difference_in_changes_between_members_as_percent_of_their_mean_size": 10.5}, "r²SCAN against HSE06": {"on_each_member's_sign": {"agree": 2, "disagree": 0}, "on_each_pair's_order": {"agree": 1, "disagree": 0}, "mean_difference": -0.15, "mean_absolute_difference_as_percent_of_the_mean_size": 2.1, "mean_absolute_difference_in_changes_between_members_as_percent_of_their_mean_size": 30.8}}}, {"quantity": "the formation energy of charge −2, in eV, with atoms exchanged with their elements and the Fermi level at the valence edge that each member names", "methods_and_checks": ["Plane-wave PAW DFT, with waves that fade out about a cutoff of 510 eV and end at 561, the one k-point (¼, ¼, ¼) and 0.01 eV of Gaussian smearing. The meta-GGA r²SCAN and the screened hybrid HSE06 each relaxed all the atoms, at a fixed lattice. Each cell is a periodic stack of 200 to 350 atoms or so, and a charge's images are corrected for in a model of layered dielectrics. Each charge has the lowest form that a search found near that site with the charge kept at the defect. Where a level lies outside the stack's gap, one of its charges is only metastable, and may lie several eV over a form that gives its carrier to the bands. A layer's band edges are calculated apart, in the same functional on a k-mesh, and lined up by the potential at its inner atoms. They are the bulk material's, and lack a thin layer's confinement, though a monolayer's are those of the lone sheet. A crystal's have r²SCAN's shift from spin–orbit coupling, which nothing else has, and a glass's lie in the tails of its bands. Against 10 measured levels of dangling bonds at Si and SiC under SiO₂, HSE06 was 0.58 eV off on average (28% of the gap). That failed our check, as it did no better between like cases than predicting no change. On Si its +1/0 levels were on average 0.31 eV too low (28%), and its 0/−1 levels 0.13 eV too high (12%). On SiC those of a C adatom over a second-layer C, which may not be the measured centre, were 2.01 eV too high (62%). Against 46 measured levels of main-group defects in bulk crystals, placed in the middle of such stacks' channels, HSE06 gave a value for 43, and was 0.13 eV off on average (7% of the gap). That missed our marks, but beat predicting no change between like cases. Against 24 measured levels of transition metals placed likewise, HSE06 was 0.18 eV off on average (13% of the gap). That passed our check. Against 9 measured levels in insulators, which are less surely assigned, HSE06 gave a value for 7, and was 0.54 eV off on average (8% of the insulator's calculated gap), mostly too low. That missed our marks, but beat predicting no change between like cases. Against 36 measured valence offsets at insulators, HSE06 was 0.73 eV off on average (36% of their size), mostly too low. That missed our marks, but beat predicting no change between like cases. HSE06's isotropic hyperfine couplings were a median of 22% from 9 measured ones. That missed our marks, but beat predicting no change between like cases. No vacancy was annealed. An ionic glass can close up around an ionised one, so charge +2 may reach lower forms, which would raise its levels. In two bulk cells of amorphous IGZO, anneals gained 0.5 to 0.9 eV, though much of that may have been the glass's own ageing."], "members": [{"member": "0%: a vacancy of O, 0.1 Å into the amorphous SiO₂ from interface 1, the upper (001) face of Si under SiO₂ (at O99, which was bonded to two Si), from the valence edge of Si", "note": "In r²SCAN the search found a lower electronic state for charge −2, whose energy is given without a relaxation of its own.", "HSE06": 9.08, "HISS": 10.2, "r²SCAN": 8.55}, {"member": "25%: a vacancy of O, 0.1 Å into the amorphous SiO₂ from interface 1, the upper (001) face of Si₀.₇₅Ge₀.₂₅ under SiO₂ (at O99, which was bonded to two Si), from the valence edge of Si₀.₇₅Ge₀.₂₅", "HSE06": 8.54, "HISS": 9.62, "r²SCAN": 8.17}, {"member": "50%: a vacancy of O, 0.1 Å into the amorphous SiO₂ from interface 1, the upper (001) face of Si₀.₅Ge₀.₅ under SiO₂ (at O99, which was bonded to two Si), from the valence edge of Si₀.₅Ge₀.₅", "note": "A cell of twice the area moves HSE06's energy of charge −2 by +0.15 eV, so the values aren't converged to better than that.", "HSE06": 8.15, "HISS": 9.2, "r²SCAN": 7.83}], "agreement": {"margin": 0.05, "all methods": {"on_each_member's_sign": {"agree": 3, "disagree": 0}, "on_each_pair's_order": {"agree": 3, "disagree": 0}}, "HISS against HSE06": {"on_each_member's_sign": {"agree": 3, "disagree": 0}, "on_each_pair's_order": {"agree": 3, "disagree": 0}, "mean_difference": 1.08, "mean_absolute_difference_as_percent_of_the_mean_size": 12.6, "mean_absolute_difference_in_changes_between_members_as_percent_of_their_mean_size": 7.5}, "r²SCAN against HSE06": {"on_each_member's_sign": {"agree": 3, "disagree": 0}, "on_each_pair's_order": {"agree": 3, "disagree": 0}, "mean_difference": -0.407, "mean_absolute_difference_as_percent_of_the_mean_size": 4.7, "mean_absolute_difference_in_changes_between_members_as_percent_of_their_mean_size": 22.6}}}]}